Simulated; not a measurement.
{"formula": "Zr3NbAl12", "space_group": "P4mm", "property": "Bader charges", "method": {"name": "r²SCAN, with Bader's analysis of the density", "program": "our DFT code", "known_error": "In our tests on over 100 crystals, our DFT code's and VASP's mean charges of an element differed by 0.01 e in the median, and by about 0.3 e at most, in perchlorates, where our DFT code's match a calculation with all the electrons."}, "notes": ["Sites are numbered by element in the order of the structure's list, and are given only where an element's atoms differ by 0.05 e or more.", "A Bader charge is not an oxidation state: in a salt it's usually smaller, and in an alloy it also counts how the atoms share the space.", "Our own script averages the atoms' charges, and gives any maximum of the density on a bond between two like atoms of a non-metal or metalloid to those atoms.", "Electrons between the atoms, as in an electride, count as an atom's unless the density has a maximum there."], "structure": {"cell": {"a": 3.97, "c": 17.096}, "sites": [["Zr", "1a", 0, 0, 0], ["Zr", "1a", 0, 0, 0.2419], ["Zr", "1b", 0.5, 0.5, 0.5062], ["Nb", "1b", 0.5, 0.5, 0.7421], ["Al", "1a", 0, 0, 0.5009], ["Al", "1a", 0, 0, 0.7491], ["Al", "1b", 0.5, 0.5, 0.2483], ["Al", "1b", 0.5, 0.5, 0.9975], ["Al", "2c", 0.5, 0, 0.1215], ["Al", "2c", 0.5, 0, 0.3745], ["Al", "2c", 0.5, 0, 0.6264], ["Al", "2c", 0.5, 0, 0.8694]], "relaxed_in": "r²SCAN", "starting_structure": "a calculated one from the Materials Project"}, "values": {"mean_charges_e": {"Zr": 0.8, "Nb": -0.38, "Al": -0.17}, "charges_of_unlike_sites_e": {"Al1": -0.23, "Al2": 0.18, "Al3": -0.25, "Al4": -0.27, "Al5": -0.32, "Al6": -0.22, "Al7": -0.13, "Al8": -0.05}, "mean_basin_volumes_Å3": {"Zr": 16.4, "Nb": 20.8, "Al": 16.6}}, "ground_state": {"method": "r²SCAN", "program": "our DFT code", "energy_above_hull_meV_per_atom": 26, "magnetic_order": "none"}, "run_times": {"this_property": ["Our DFT code, r²SCAN single point with Bader charges (16 atoms, 324 k-points): 51 s on 4 vCPUs (AMD EPYC)."]}}